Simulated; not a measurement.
{"material": "amorphous Ga₀.₇Nb₀.₃O₁.₈ on Si", "family": "amorphous insulators on silicon, germanium and other cubic channels", "design": {"channel": "Si", "host": "Ga", "guest": "Nb", "share": 0.3, "nitrogen": 0}, "what": "one periodic stack of amorphous Ga₀.₇Nb₀.₃O₁.₈ and Si(001), with two interfaces", "formula": "Ga31Nb13O95Si88", "method": "A stack is periodic, with two abrupt interfaces on Si(001), and has no native oxide, interlayer, hydrogen or fixed charge. The insulator has just enough extra anions to take the electrons of the faces' cut bonds. The insulator was melted and quenched between the faces by the learned potential PET-MAD, with every mass set to 25 u, under restraints that keep the channel whole, its back bonds free of anions, the anions apart and the film unpolarised. Then r²SCAN relaxed it for up to about eight steps at one k-point, with the channel's inner planes held, and lined up the two sides by the potentials at their atoms. The insulator's edges are medians over 6 cells of the glass alone, which PET-MAD quenched and r²SCAN relaxed. They are from PBE0 with 1/ε∞ of exact exchange, in one snapshot of PET-MAD's zero-point and 300 K vibrations. The channel's edges are HSE06's at r²SCAN's lattice, with the valence edge raised as spin–orbit coupling raises r²SCAN's. The code is our DFT code, but for the channel's lattice and spin–orbit shift and the glass's ε∞, which are VASP's.", "check_against_measurements": {"summary": "This method failed its check, against internal photoemission from one group on 12 channels and photoemission from seven groups on silicon. Between channels, a change in the insulator's conduction edge over the channel's valence edge was 0.68 eV off (root mean square), where 0.5 was allowed and predicting no change gives 0.70. A change of insulator was 0.69 eV off for electrons, against 0.64, and 0.87 for holes, against 0.92. Without silica, both were about twice as far off as predicting no change. Against internal photoemission, the conduction edges of insulators other than silica lay 0.5 eV too low on silicon, on average, and 0.5 eV too high on germanium. Barriers for holes were 0.7 eV too high on average, and Al₂O₃'s and HfO₂'s on silicon 0.9 to 2.3 eV too high. Nine of the alloy channels weren't compared, SiGe among them. The channel's gap, which the barrier for electrons subtracts, is unchecked, as are the density, the permittivity and the bonds.", "properties": {}}, "caveats": ["The potential feels no long-range field, and it sets where the ions near the interface end up, and so the interface's dipole. Melting eight pairs again in r²SCAN moved their mean barriers by up to 0.7 eV, and the standard errors leave that out.", "A stack has a gap if r²SCAN gives it over 0.3 eV at its one k-point. The others are averaged in, and the mean is unsound if they are the majority.", "By our own rule, a cell is partly crystallised if its cations' strongest Bragg peak is over half a perfect crystal's. Glassy ones have 0.15 to 0.4 of it, and some lie between.", "The hybrid's gaps of these glasses can miss those of real films by about 2 eV either way. Silica's is 9.9 eV against a measured 8.9 (Afanas'ev and Stesmans, 2000)."], "this_stack": {"electron_barrier_ev": 0.197, "hole_barrier_ev": 4.588, "r2scan_gap_at_one_k_point_ev": 0.392}, "mean_of_all_stacks": {"electron_barrier_ev": null, "hole_barrier_ev": null, "percent_with_a_gap": 30.0}, "partly_crystallised": false, "strongest_bragg_peak_of_the_cations": 0.275, "mean_atom_of_the_channel_faces": {"bonds_to_insulator_anions": 2.0, "bonds_to_insulator_cations": 0.0, "bonds_along_the_face": 0.0, "share_with_under_four_bonds": 0.0}, "largest_force_left_ev_angstrom": 0.078, "quench_ps": 14.1, "structure_from_learned_potential": {"lattice_angstrom": [[10.88, 0.0, 0.0], [0.0, 10.88, 0.0], [0.0, 0.0, 32.312]], "sites_fractional": [["Si", 0.9732, 0.9741, 0.4182], ["Si", 0.2807, 0.2554, 0.4225], ["Si", 0.0184, 0.522, 0.4316], ["Si", 0.2139, 0.7445, 0.4261], ["Si", 0.5218, 0.0267, 0.4169], ["Si", 0.7238, 0.2368, 0.4173], ["Si", 0.479, 0.4689, 0.4216], ["Si", 0.7557, 0.7752, 0.4219], ["Si", 0.1246, 0.3742, 0.3864], ["Si", 0.3766, 0.1252, 0.375], ["Si", 0.1168, 0.8702, 0.3768], ["Si", 0.3676, 0.6273, 0.3857], ["Si", 0.6156, 0.3728, 0.3752], ["Si", 0.8729, 0.1272, 0.379], ["Si", 0.6212, 0.8759, 0.377], ["Si", 0.8696, 0.6195, 0.385], ["Si", 0.003, 0.253, 0.3393], ["Si", 0.2467, 0.9966, 0.3367], ["Si", 0.9915, 0.7418, 0.3374], ["Si", 0.2474, 0.4998, 0.3404], ["Si", 0.4979, 0.2484, 0.3334], ["Si", 0.7501, 0.0007, 0.3361], ["Si", 0.4933, 0.7455, 0.3388], ["Si", 0.7498, 0.5002, 0.3382], ["Si", 0.125, 0.125, 0.2946], ["Si", 0.375, 0.375, 0.2946], ["Si", 0.125, 0.625, 0.2946], ["Si", 0.375, 0.875, 0.2946], ["Si", 0.625, 0.125, 0.2946], ["Si", 0.875, 0.375, 0.2946], ["Si", 0.625, 0.625, 0.2946], ["Si", 0.875, 0.875, 0.2946], ["Si", 0.0, 0.0, 0.2525], ["Si", 0.25, 0.25, 0.2525], ["Si", 0.0, 0.5, 0.2525], ["Si", 0.25, 0.75, 0.2525], ["Si", 0.5, 0.0, 0.2525], ["Si", 0.75, 0.25, 0.2525], ["Si", 0.5, 0.5, 0.2525], ["Si", 0.75, 0.75, 0.2525], ["Si", 0.125, 0.375, 0.2104], ["Si", 0.375, 0.125, 0.2104], ["Si", 0.125, 0.875, 0.2104], ["Si", 0.375, 0.625, 0.2104], ["Si", 0.625, 0.375, 0.2104], ["Si", 0.875, 0.125, 0.2104], ["Si", 0.625, 0.875, 0.2104], ["Si", 0.875, 0.625, 0.2104], ["Si", 0.0, 0.25, 0.1684], ["Si", 0.25, 0.0, 0.1684], ["Si", 0.0, 0.75, 0.1684], ["Si", 0.25, 0.5, 0.1684], ["Si", 0.5, 0.25, 0.1684], ["Si", 0.75, 0.0, 0.1684], ["Si", 0.5, 0.75, 0.1684], ["Si", 0.75, 0.5, 0.1684], ["Si", 0.125, 0.125, 0.1263], ["Si", 0.375, 0.375, 0.1263], ["Si", 0.125, 0.625, 0.1263], ["Si", 0.375, 0.875, 0.1263], ["Si", 0.625, 0.125, 0.1263], ["Si", 0.875, 0.375, 0.1263], ["Si", 0.625, 0.625, 0.1263], ["Si", 0.875, 0.875, 0.1263], ["Si", 0.9962, 0.0018, 0.0838], ["Si", 0.2519, 0.2509, 0.0832], ["Si", 0.9976, 0.5, 0.0837], ["Si", 0.2526, 0.7514, 0.0838], ["Si", 0.498, 0.9967, 0.0828], ["Si", 0.7505, 0.2533, 0.0826], ["Si", 0.5034, 0.4947, 0.0824], ["Si", 0.7483, 0.7528, 0.0832], ["Si", 0.1233, 0.3754, 0.0416], ["Si", 0.3758, 0.1241, 0.0402], ["Si", 0.1227, 0.8765, 0.0429], ["Si", 0.3783, 0.624, 0.042], ["Si", 0.6311, 0.3746, 0.0366], ["Si", 0.8765, 0.1302, 0.0401], ["Si", 0.6191, 0.8695, 0.0388], ["Si", 0.8748, 0.6289, 0.0415], ["Si", 0.0217, 0.2366, 0.9959], ["Si", 0.2212, 0.0216, 0.0009], ["Si", 0.0219, 0.7323, 0.9998], ["Si", 0.2278, 0.5249, 0.0023], ["Si", 0.5246, 0.2207, 0.9966], ["Si", 0.7325, 0.0164, 0.001], ["Si", 0.519, 0.7152, 0.9946], ["Si", 0.7442, 0.5247, 0.995], ["Ga", 0.9321, 0.4173, 0.92], ["O", 0.8832, 0.0529, 0.8936], ["O", 0.8414, 0.4085, 0.8714], ["O", 0.2555, 0.158, 0.4608], ["O", 0.1951, 0.3164, 0.7359], ["Ga", 0.5875, 0.2023, 0.6439], ["O", 0.9293, 0.5649, 0.5957], ["O", 0.0036, 0.8714, 0.8701], ["Ga", 0.5663, 0.3878, 0.7574], ["O", 0.8221, 0.4936, 0.9539], ["Ga", 0.7505, 0.7154, 0.7487], ["O", 0.051, 0.1112, 0.7746], ["Ga", 0.4822, 0.4665, 0.8464], ["O", 0.8813, 0.9152, 0.8088], ["O", 0.7429, 0.2094, 0.6678], ["O", 0.5707, 0.0112, 0.7471], ["O", 0.0726, 0.9282, 0.7053], ["O", 0.1173, 0.8724, 0.7904], ["O", 0.9234, 0.0438, 0.5815], ["O", 0.7647, 0.314, 0.4567], ["Ga", 0.5987, 0.6307, 0.4956], ["Nb", 0.779, 0.4764, 0.8245], ["Ga", 0.2564, 0.9783, 0.905], ["Ga", 0.2286, 0.8177, 0.8274], ["O", 0.0972, 0.8906, 0.6203], ["O", 0.7632, 0.9399, 0.6472], ["O", 0.1219, 0.1271, 0.9869], ["O", 0.1412, 0.0325, 0.5311], ["O", 0.9681, 0.4682, 0.4753], ["O", 0.1167, 0.4023, 0.6482], ["O", 0.7971, 0.952, 0.9615], ["O", 0.1175, 0.6696, 0.8232], ["O", 0.4826, 0.6566, 0.5338], ["O", 0.4355, 0.4554, 0.7894], ["O", 0.3965, 0.613, 0.6458], ["Nb", 0.9644, 0.0419, 0.519], ["O", 0.2746, 0.2893, 0.8932], ["O", 0.0799, 0.4798, 0.8908], ["Ga", 0.4755, 0.944, 0.854], ["O", 0.7428, 0.548, 0.7583], ["Nb", 0.7129, 0.7542, 0.641], ["O", 0.1323, 0.6625, 0.6815], ["O", 0.2156, 0.1319, 0.6627], ["O", 0.3628, 0.9248, 0.81], ["O", 0.6792, 0.812, 0.7906], ["O", 0.5692, 0.1955, 0.518], ["Ga", 0.2167, 0.3008, 0.6796], ["O", 0.2873, 0.4741, 0.9602], ["O", 0.5704, 0.8021, 0.6171], ["O", 0.5732, 0.4475, 0.7026], ["O", 0.6739, 0.5775, 0.6232], ["Ga", 0.8796, 0.4655, 0.7396], ["O", 0.5623, 0.3468, 0.6113], ["O", 0.5272, 0.7869, 0.8648], ["O", 0.3323, 0.8009, 0.5877], ["O", 0.2456, 0.8433, 0.4637], ["O", 0.3648, 0.5541, 0.879], ["Nb", 0.9943, 0.7758, 0.59], ["O", 0.4105, 0.0536, 0.8923], ["O", 0.5988, 0.8955, 0.5381], ["O", 0.8114, 0.1214, 0.8172], ["O", 0.6926, 0.3556, 0.7941], ["Ga", 0.4887, 0.791, 0.5656], ["O", 0.9881, 0.2918, 0.9509], ["O", 0.7621, 0.3901, 0.5471], ["O", 0.3727, 0.0037, 0.532], ["O", 0.1235, 0.6263, 0.9885], ["O", 0.6774, 0.1453, 0.5949], ["Nb", 0.2723, 0.7407, 0.6355], ["Ga", 0.6851, 0.7321, 0.844], ["Ga", 0.1453, 0.9944, 0.7526], ["O", 0.4626, 0.991, 0.4616], ["Ga", 0.0884, 0.0188, 0.6566], ["O", 0.6854, 0.7416, 0.6975], ["O", 0.4871, 0.0886, 0.6598], ["O", 0.5622, 0.5125, 0.4597], ["Ga", 0.9733, 0.765, 0.8072], ["O", 0.2822, 0.8177, 0.8818], ["O", 0.7423, 0.6389, 0.5294], ["Nb", 0.8166, 0.0776, 0.6238], ["Nb", 0.7319, 0.0012, 0.7869], ["O", 0.9766, 0.7831, 0.9545], ["O", 0.8186, 0.9598, 0.5087], ["O", 0.1517, 0.0543, 0.8686], ["O", 0.8055, 0.0385, 0.737], ["O", 0.1185, 0.6344, 0.4409], ["O", 0.9546, 0.1231, 0.6623], ["O", 0.8693, 0.8708, 0.4293], ["O", 0.3163, 0.1851, 0.8103], ["Ga", 0.0827, 0.508, 0.8329], ["Ga", 0.8572, 0.1717, 0.709], ["O", 0.3774, 0.3641, 0.4364], ["O", 0.63, 0.1245, 0.4295], ["Nb", 0.4974, 0.4705, 0.652], ["Ga", 0.1934, 0.2145, 0.8499], ["Ga", 0.4108, 0.71, 0.8996], ["O", 0.9153, 0.7397, 0.6533], ["O", 0.9207, 0.3, 0.7376], ["Ga", 0.0471, 0.281, 0.7799], ["O", 0.3085, 0.0321, 0.7368], ["Ga", 0.0081, 0.7709, 0.7008], ["Ga", 0.534, 0.0353, 0.5134], ["O", 0.5733, 0.045, 0.8219], ["O", 0.4514, 0.7485, 0.9516], ["Nb", 0.0286, 0.5469, 0.6464], ["O", 0.5244, 0.3187, 0.865], ["O", 0.3075, 0.8716, 0.6699], ["O", 0.6311, 0.6196, 0.9833], ["O", 0.467, 0.2431, 0.7524], ["Ga", 0.7697, 0.5437, 0.5759], ["O", 0.0075, 0.8306, 0.5386], ["O", 0.6273, 0.5641, 0.8426], ["O", 0.8123, 0.7894, 0.5852], ["O", 0.2586, 0.9514, 0.9589], ["O", 0.9549, 0.4546, 0.7948], ["Ga", 0.4382, 0.2264, 0.9003], ["Ga", 0.752, 0.8157, 0.5278], ["O", 0.1312, 0.6586, 0.6043], ["Nb", 0.4434, 0.0745, 0.7758], ["O", 0.6298, 0.1169, 0.9858], ["Ga", 0.6395, 0.2762, 0.5589], ["Ga", 0.8648, 0.3545, 0.4982], ["O", 0.4664, 0.2631, 0.9536], ["Ga", 0.3499, 0.0316, 0.6797], ["O", 0.0232, 0.226, 0.8396], ["O", 0.9176, 0.5141, 0.6882], ["O", 0.3692, 0.3661, 0.6632], ["O", 0.0345, 0.0155, 0.4621], ["Nb", 0.9653, 0.049, 0.8441], ["Nb", 0.885, 0.8788, 0.9154], ["Ga", 0.3168, 0.3298, 0.7773], ["O", 0.9246, 0.7326, 0.749], ["O", 0.8446, 0.6524, 0.828], ["O", 0.9335, 0.2069, 0.5142], ["O", 0.1797, 0.3809, 0.8123], ["O", 0.7606, 0.7952, 0.8913], ["Ga", 0.2438, 0.4502, 0.908], ["O", 0.6873, 0.7573, 0.4669], ["Nb", 0.2582, 0.004, 0.4908]]}, "structure_after_r2scan": {"lattice_angstrom": [[10.88, 0.0, 0.0], [0.0, 10.88, 0.0], [0.0, 0.0, 32.312]], "sites_fractional": [["Si", 0.9778, 0.9786, 0.4162], ["Si", 0.2873, 0.252, 0.4233], ["Si", 0.0232, 0.5215, 0.4306], ["Si", 0.2174, 0.7407, 0.4234], ["Si", 0.5276, 0.0268, 0.4161], ["Si", 0.7284, 0.2345, 0.4181], ["Si", 0.4811, 0.4678, 0.4222], ["Si", 0.7666, 0.7771, 0.421], ["Si", 0.1284, 0.3713, 0.3876], ["Si", 0.3804, 0.1249, 0.3752], ["Si", 0.1202, 0.8712, 0.3763], ["Si", 0.3713, 0.6252, 0.3856], ["Si", 0.6194, 0.3727, 0.3768], ["Si", 0.8749, 0.1291, 0.3782], ["Si", 0.6251, 0.8737, 0.3776], ["Si", 0.8748, 0.619, 0.3848], ["Si", 0.005, 0.2546, 0.3389], ["Si", 0.2491, 0.9978, 0.3363], ["Si", 0.9932, 0.743, 0.337], ["Si", 0.2487, 0.4985, 0.3404], ["Si", 0.501, 0.2504, 0.3337], ["Si", 0.7507, 0.0014, 0.336], ["Si", 0.495, 0.7457, 0.3386], ["Si", 0.751, 0.5007, 0.3383], ["Si", 0.125, 0.125, 0.2946], ["Si", 0.375, 0.375, 0.2946], ["Si", 0.125, 0.625, 0.2946], ["Si", 0.375, 0.875, 0.2946], ["Si", 0.625, 0.125, 0.2946], ["Si", 0.875, 0.375, 0.2946], ["Si", 0.625, 0.625, 0.2946], ["Si", 0.875, 0.875, 0.2946], ["Si", 0.0, 0.0, 0.2525], ["Si", 0.25, 0.25, 0.2525], ["Si", 0.0, 0.5, 0.2525], ["Si", 0.25, 0.75, 0.2525], ["Si", 0.5, 0.0, 0.2525], ["Si", 0.75, 0.25, 0.2525], ["Si", 0.5, 0.5, 0.2525], ["Si", 0.75, 0.75, 0.2525], ["Si", 0.125, 0.375, 0.2104], ["Si", 0.375, 0.125, 0.2104], ["Si", 0.125, 0.875, 0.2104], ["Si", 0.375, 0.625, 0.2104], ["Si", 0.625, 0.375, 0.2104], ["Si", 0.875, 0.125, 0.2104], ["Si", 0.625, 0.875, 0.2104], ["Si", 0.875, 0.625, 0.2104], ["Si", 0.0, 0.25, 0.1684], ["Si", 0.25, 0.0, 0.1684], ["Si", 0.0, 0.75, 0.1684], ["Si", 0.25, 0.5, 0.1684], ["Si", 0.5, 0.25, 0.1684], ["Si", 0.75, 0.0, 0.1684], ["Si", 0.5, 0.75, 0.1684], ["Si", 0.75, 0.5, 0.1684], ["Si", 0.125, 0.125, 0.1263], ["Si", 0.375, 0.375, 0.1263], ["Si", 0.125, 0.625, 0.1263], ["Si", 0.375, 0.875, 0.1263], ["Si", 0.625, 0.125, 0.1263], ["Si", 0.875, 0.375, 0.1263], ["Si", 0.625, 0.625, 0.1263], ["Si", 0.875, 0.875, 0.1263], ["Si", 0.9951, 0.0026, 0.084], ["Si", 0.2515, 0.2517, 0.084], ["Si", 0.9979, 0.5, 0.0839], ["Si", 0.2522, 0.7512, 0.084], ["Si", 0.4985, 0.9966, 0.0834], ["Si", 0.7508, 0.2533, 0.0825], ["Si", 0.5028, 0.4956, 0.0825], ["Si", 0.7477, 0.7532, 0.0835], ["Si", 0.1249, 0.3763, 0.0419], ["Si", 0.3767, 0.126, 0.042], ["Si", 0.1212, 0.8763, 0.0436], ["Si", 0.3777, 0.6246, 0.0418], ["Si", 0.6303, 0.3757, 0.0368], ["Si", 0.8773, 0.1313, 0.0394], ["Si", 0.6185, 0.8698, 0.0389], ["Si", 0.8745, 0.6292, 0.0422], ["Si", 0.0268, 0.2371, 0.9967], ["Si", 0.2236, 0.0229, 0.0043], ["Si", 0.0211, 0.7316, 0.0011], ["Si", 0.2273, 0.5256, 0.0024], ["Si", 0.5226, 0.2224, 0.9984], ["Si", 0.729, 0.0197, 0.0022], ["Si", 0.5195, 0.7158, 0.9955], ["Si", 0.7437, 0.5257, 0.9965], ["Ga", 0.9327, 0.4199, 0.9221], ["O", 0.9048, 0.0453, 0.8951], ["O", 0.8431, 0.3983, 0.8738], ["O", 0.2697, 0.1499, 0.4622], ["O", 0.2148, 0.3133, 0.7342], ["Ga", 0.6228, 0.197, 0.6473], ["O", 0.9398, 0.5581, 0.5966], ["O", 0.9948, 0.8531, 0.8672], ["Ga", 0.5763, 0.3897, 0.7596], ["O", 0.8208, 0.4957, 0.9545], ["Ga", 0.7443, 0.7096, 0.7478], ["O", 0.0532, 0.1242, 0.742], ["Ga", 0.4816, 0.4668, 0.8482], ["O", 0.8771, 0.906, 0.8062], ["O", 0.7791, 0.1995, 0.6694], ["O", 0.57, 0.0065, 0.7478], ["O", 0.0908, 0.8995, 0.7069], ["O", 0.1078, 0.9275, 0.8005], ["O", 0.9509, 0.0272, 0.5818], ["O", 0.7708, 0.3003, 0.4598], ["Ga", 0.6018, 0.638, 0.4933], ["Nb", 0.7805, 0.4706, 0.828], ["Ga", 0.2589, 0.9771, 0.9107], ["Ga", 0.2146, 0.8351, 0.8317], ["O", 0.1214, 0.865, 0.6227], ["O", 0.7773, 0.934, 0.6454], ["O", 0.126, 0.1265, 0.9867], ["O", 0.1599, 0.0154, 0.5293], ["O", 0.9723, 0.469, 0.4747], ["O", 0.1147, 0.3826, 0.6507], ["O", 0.7897, 0.9543, 0.9611], ["O", 0.1182, 0.6829, 0.8189], ["O", 0.4795, 0.6894, 0.5252], ["O", 0.4421, 0.4566, 0.7906], ["O", 0.406, 0.605, 0.6482], ["Nb", 0.9867, 0.0453, 0.5175], ["O", 0.27, 0.2885, 0.8918], ["O", 0.0794, 0.4827, 0.888], ["Ga", 0.4719, 0.943, 0.8559], ["O", 0.7338, 0.5427, 0.7599], ["Nb", 0.7178, 0.7532, 0.639], ["O", 0.1341, 0.6414, 0.6856], ["O", 0.2334, 0.1154, 0.663], ["O", 0.3585, 0.9257, 0.8124], ["O", 0.6747, 0.8072, 0.7902], ["O", 0.566, 0.1974, 0.5236], ["Ga", 0.2274, 0.2844, 0.6777], ["O", 0.2848, 0.4774, 0.9591], ["O", 0.5808, 0.8054, 0.6126], ["O", 0.5743, 0.4368, 0.7038], ["O", 0.6849, 0.5775, 0.6227], ["Ga", 0.8797, 0.47, 0.7425], ["O", 0.5833, 0.3411, 0.6147], ["O", 0.5192, 0.7835, 0.8647], ["O", 0.3433, 0.7835, 0.589], ["O", 0.2543, 0.842, 0.4612], ["O", 0.3601, 0.5536, 0.8787], ["Nb", 0.0066, 0.7549, 0.5908], ["O", 0.4084, 0.0548, 0.8936], ["O", 0.6258, 0.9068, 0.5379], ["O", 0.8141, 0.1069, 0.8204], ["O", 0.6962, 0.3503, 0.7978], ["Ga", 0.4892, 0.8176, 0.5598], ["O", 0.9985, 0.2964, 0.9513], ["O", 0.7744, 0.3872, 0.548], ["O", 0.3966, 0.9716, 0.534], ["O", 0.1214, 0.626, 0.9881], ["O", 0.7052, 0.1451, 0.5962], ["Nb", 0.2812, 0.7338, 0.6362], ["Ga", 0.6764, 0.7301, 0.8454], ["Ga", 0.1493, 0.9916, 0.7503], ["O", 0.4703, 0.9918, 0.4623], ["Ga", 0.1114, 0.9942, 0.6583], ["O", 0.6864, 0.7401, 0.696], ["O", 0.5052, 0.1009, 0.6642], ["O", 0.5646, 0.5128, 0.4605], ["Ga", 0.9581, 0.7551, 0.8129], ["O", 0.2779, 0.8192, 0.8847], ["O", 0.7393, 0.6355, 0.5303], ["Nb", 0.8441, 0.0686, 0.6234], ["Nb", 0.728, 0.9946, 0.7864], ["O", 0.9724, 0.7818, 0.9552], ["O", 0.8518, 0.9478, 0.5108], ["O", 0.1515, 0.0476, 0.8743], ["O", 0.8035, 0.042, 0.7388], ["O", 0.1219, 0.6349, 0.4409], ["O", 0.9798, 0.1, 0.6626], ["O", 0.8764, 0.8757, 0.4296], ["O", 0.3142, 0.1836, 0.8091], ["Ga", 0.0889, 0.5149, 0.8302], ["Ga", 0.8988, 0.1592, 0.7122], ["O", 0.382, 0.3616, 0.4383], ["O", 0.6348, 0.1221, 0.4317], ["Nb", 0.5028, 0.4611, 0.6528], ["Ga", 0.1979, 0.1974, 0.8506], ["Ga", 0.4047, 0.708, 0.901], ["O", 0.9212, 0.7308, 0.6547], ["O", 0.9239, 0.3076, 0.7415], ["Ga", 0.0712, 0.2734, 0.7709], ["O", 0.3163, 0.0243, 0.7373], ["Ga", 0.0087, 0.7507, 0.7031], ["Ga", 0.55, 0.0379, 0.5126], ["O", 0.5719, 0.0403, 0.8229], ["O", 0.4526, 0.7482, 0.9517], ["Nb", 0.0355, 0.5331, 0.649], ["O", 0.5183, 0.3166, 0.8659], ["O", 0.3296, 0.8655, 0.6699], ["O", 0.632, 0.621, 0.9835], ["O", 0.4766, 0.2413, 0.7567], ["Ga", 0.7796, 0.5413, 0.5756], ["O", 0.0346, 0.7892, 0.5394], ["O", 0.6267, 0.56, 0.8458], ["O", 0.8269, 0.7799, 0.5845], ["O", 0.27, 0.9488, 0.9637], ["O", 0.9472, 0.4762, 0.7984], ["Ga", 0.4349, 0.2273, 0.9027], ["Ga", 0.7658, 0.8105, 0.5269], ["O", 0.1444, 0.6379, 0.6086], ["Nb", 0.4445, 0.0726, 0.777], ["O", 0.6267, 0.1186, 0.9856], ["Ga", 0.654, 0.2738, 0.5615], ["Ga", 0.8757, 0.3522, 0.4982], ["O", 0.4596, 0.2652, 0.9556], ["Ga", 0.3732, 0.0238, 0.6803], ["O", 0.0464, 0.1887, 0.8233], ["O", 0.9192, 0.5098, 0.6903], ["O", 0.3735, 0.3578, 0.6606], ["O", 0.0367, 0.0296, 0.4598], ["Nb", 0.9672, 0.0289, 0.8422], ["Nb", 0.8786, 0.8784, 0.9179], ["Ga", 0.326, 0.3327, 0.7784], ["O", 0.9209, 0.7201, 0.7517], ["O", 0.8328, 0.6521, 0.8329], ["O", 0.9495, 0.21, 0.5182], ["O", 0.1772, 0.3864, 0.8077], ["O", 0.7509, 0.8088, 0.8905], ["Ga", 0.2386, 0.4491, 0.9077], ["O", 0.7035, 0.7587, 0.4672], ["Nb", 0.2828, 0.9924, 0.4896]]}, "definitions": "The barrier for holes is the channel's valence edge less the insulator's, and that for electrons is the insulator's conduction edge less the channel's. By our own rule, the glass's valence edge passes over one filled level for every 20 anions, which in oxides usually puts it 0.2 to 0.7 eV under the highest, and with nitrogen can put it further. Its conduction edge passes over up to as many empty levels that are spread over fewer than ten atoms.", "notes_on_the_results": {"why_null": "Most of this design's stacks have no gap, so charge can cross their interfaces and pin the line-up. The mean barriers are left null, as are those of each stack with no gap."}, "run_times": ["r²SCAN and HSE06 on the channel's crystal in our DFT code (8 atoms): 26 s on 16 vCPUs (Intel Xeon).", "melt, quench and vibrations of the glass with PET-MAD, 6 runs (112 atoms): 2,828 to 3,188 s each on 4 vCPUs (AMD EPYC).", "r²SCAN relaxation of the glass in our DFT code, 6 runs (112 atoms): 239 to 652 s each on 16 vCPUs (AMD EPYC).", "levels of the glass in our DFT code, once with HSE06 and twice with dielectric-dependent PBE0, 6 runs (112 atoms): 345 to 724 s each on 16 vCPUs (AMD EPYC, Intel Xeon).", "melt and quench of the insulator on the channel with PET-MAD, 10 runs (227 atoms): 725 to 1,385 s each on 16 vCPUs (AMD EPYC, Intel Xeon).", "r²SCAN relaxation of the stack in our DFT code, 10 runs (227 atoms): 119 to 285 s each on 16 vCPUs (AMD EPYC, Intel Xeon)."]}